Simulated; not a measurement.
{"formula": "LuFe2O4", "space_group": "P2/c", "property": "relaxed structure and ground state", "method": {"name": "r²SCANh", "program": "dft", "in_general": "The crystal is relaxed with density functional theory in a plane-wave PAW code, using r²SCANh, a hybrid of r²SCAN with a tenth of exact exchange, with spin. DFT starts from a learned potential's guess (PET-MAD or PET-OMat) where that lies near the starting structure, and from the starting structure too where the guess goes far. A few collinear magnetic orders are tried wherever a moment survives, and the relaxation keeps the starting symmetry unless such an order lowers it. All this is at 0 K, for perfectly ordered crystals, without zero-point energy, spin–orbit coupling, a Hubbard U or long-range dispersion forces. Here r²SCAN relaxes each crystal first and searches its magnetic orders. r²SCANh then relaxes it again on a coarser k-mesh, and its energy is corrected to the usual mesh by the change that r²SCAN shows between the two. That leaves an error of about 2 meV per atom in an insulator, and up to 20 in a metal. Where both functionals give a crystal no moments and a gap of over 0.15 eV, and r²SCAN shows that the coarser mesh displaces its structure, that is corrected in the same way."}, "structure": {"cell": {"a": 8.536, "b": 3.462, "c": 5.86, "beta": 103.48}, "sites": [["Lu", "2e", 0, 0.2504, 0.25], ["Fe", "4g", 0.3624, 0.2475, 0.0512], ["O", "4g", 0.1253, 0.2494, 0.9573], ["O", "4g", 0.3826, 0.2546, 0.3956]], "relaxed_in": "r²SCANh", "starting_structure": "a calculated one from the Materials Project", "before_relaxation": {"space_group": "R-3m", "cell": {"a": 3.471, "c": 25.368}, "sites": [["Lu", "3a", 0, 0, 0], ["Fe", "6c", 0, 0, 0.2143], ["O", "6c", 0, 0, 0.1284], ["O", "6c", 0, 0, 0.293]]}}, "values": {"volume_Å3_per_atom": 12.03, "density_g_per_cm3": 6.91, "formation_energy_eV_per_atom": -2.456, "band_gap_eV": 1.16, "least_direct_gap_eV": 1.19, "magnetic_order": "antiferromagnetic", "net_spin_moment_μB_per_formula_unit": 0.0, "largest_atomic_spin_moment_μB": 3.65}, "notes_on_the_results": {"notes": ["Relaxed LuFe₂O₄: space group P2/c, which is within 0.1 Å of space group C2/m, 14 atoms in the primitive cell, 12.03 Å³ per atom, 6.91 g/cm³", "The crystal began in space group R-3m with 7 atoms in the primitive cell, and lost some of that symmetry.", "Neighbours: Lu has 6 O (2 at 2.22 and 4 at 2.24 Å) [LuO₆ octahedron, angles 79 to 101°]. Fe has 5 O at 1.97 to 2.13 Å [FeO₅ trigonal bipyramid]. O1 has 1 Fe at 1.97 Å and 3 Lu (1 at 2.22 and 2 at 2.24 Å). O2 has 4 Fe (2 at 1.98, 1 at 1.99 and 1 at 2.13 Å). The shortest Fe–Fe distance is 2.90 Å, Lu–Lu 3.40 Å and Lu–Fe 3.55 Å.", "Formation energy: −2.456 eV per atom, from hcp Lu (space group P6_3/mmc, ferromagnetic in the lowest state that our search found in r²SCANh, unlike the real metal), ferromagnetic bcc Fe (space group Im-3m) and O₂ molecules.", "Magnetism: undecided, since the states that were compared may fill their orbitals differently. The results here are for the one that ends lowest, which is antiferromagnetic, with no net moment. That doubt is from r²SCAN's search. Spins are parallel out to 3.08 Å, and opposed in all of the Fe–Fe pairs at 3.10 Å and in none at 3.39 Å. The moments within atomic spheres, whose radii are about 0.4 of each atom's shortest bond and so grow with it, are Fe ±3.65, O2 ±0.14, O1 ±0.09 μB. r²SCAN searched the magnetic orders from 11 collinear starts, and its best with opposed spins was then relaxed in r²SCANh, as were parallel spins. In r²SCANh it lies 64 meV per Fe below them, give or take 70 on these k-meshes, which is too little to rank them. The order that can't be ranked against this one has a net moment. Only one of the two has a gap, so they may differ in the state of their orbitals and not just in the coupling of their spins. So that difference isn't given as the energy between orders.", "r²SCAN had relaxed the crystal to 12.04 Å³ per atom.", "Band gap (r²SCANh): 1.16 eV, indirect. The least direct gap is 1.19 eV. That is in the zone of the magnetic cell, which is twice as large as the crystal's primitive cell and folds its bands. On this structure r²SCAN's gap is 0.48 eV, and its least direct gap is 0.50 eV."]}, "run_times": {"this_calculation": ["r²SCAN single point, 10 runs: from 5 s (7 atoms, 121 k-points, spin-polarised) to 26 s (7 atoms, 1,058 k-points, spin-polarised) on 4 vCPUs, summing to 2.1 min.", "r²SCAN single point, 13 runs (spin-polarised): from 4 s (14 atoms, 196 k-points, light settings) to 60 s (28 atoms, 392 k-points) on 16 vCPUs, summing to 3.3 min.", "r²SCAN relaxation, 4 runs (spin-polarised): from 14 s (7 atoms, 578 k-points, 6 steps) to 21 s (14 atoms, 240 k-points, 6 steps) on 16 vCPUs, summing to 72 s.", "r²SCAN single point, 2 runs (spin-polarised, light settings): 38 s (7 atoms, 338 k-points) and 50 s (14 atoms, 169 k-points) on 4 vCPUs.", "r²SCANh single point (28 atoms, 32 k-points, spin-polarised): 1.7 min on 32 vCPUs (Intel Xeon).", "r²SCANh single point (28 atoms, 30 k-points, spin-polarised): 44 s on 16 vCPUs (AMD EPYC).", "PBEsol+U single point, 4 runs (spin-polarised): from 5 s to 9 s (both of those: 7 atoms, 49 k-points) on 4 vCPUs, summing to 31 s.", "r²SCANh single point (28 atoms, 32 k-points, spin-polarised): 6.9 min on 32 vCPUs (AMD EPYC).", "r²SCANh single point, 2 runs (7 atoms, 128 k-points, spin-polarised): 37 s to 2.0 min each on 16 vCPUs (AMD EPYC).", "PBEsol+U single point (7 atoms, 49 k-points, spin-polarised): 4 s on 4 vCPUs (AMD EPYC).", "PBEsol+U search for the lowest filling of the orbitals (7 atoms, 49 k-points, spin-polarised, light settings): 47 s on 4 vCPUs (Intel Xeon).", "r²SCANh relaxation (28 atoms, 32 k-points, spin-polarised, 5 steps): 1.9 min on 32 vCPUs (AMD EPYC).", "r²SCANh relaxation (7 atoms, 128 k-points, spin-polarised, 6 steps): 12 min on 16 vCPUs (AMD EPYC).", "r²SCAN single point with band energies, 2 runs (28 atoms, 135 k-points, spin-polarised): 21 s (bands at 50 k-points) and 63 s (bands at 150 k-points) on 16 vCPUs.", "r²SCANh single point with band energies (28 atoms, 30 k-points, bands at 4 k-points, spin-polarised): 81 s on 16 vCPUs (AMD EPYC).", "Together these used 12 vCPU-hours."]}}